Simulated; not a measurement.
{"material": "amorphous Si₀.₈Ga₀.₂O₁.₉ on GaP", "family": "amorphous insulators on silicon, germanium and other cubic channels", "design": {"channel": "GaP", "host": "Si", "guest": "Ga", "share": 0.2, "nitrogen": 0}, "what": "one cell of amorphous Si₀.₈Ga₀.₂O₁.₉", "formula": "Ga8O76Si32", "method": "Quenched from the melt with the learned potential PET-MAD, which also gave the vibrations, and relaxed with its cell in r²SCAN (our DFT code). The gap with vibrations is from one snapshot, so its difference from the gap at rest is noisy. A gap is at Γ. It passes over one filled level for every 20 anions, and up to as many empty ones that are spread over fewer than ten atoms. The optical permittivity is from r²SCAN in VASP.", "check_against_measurements": {"summary": "This method failed its check, against internal photoemission from one group on 12 channels and photoemission from seven groups on silicon. Between channels, a change in the insulator's conduction edge over the channel's valence edge was 0.68 eV off (root mean square), where 0.5 was allowed and predicting no change gives 0.70. A change of insulator was 0.69 eV off for electrons, against 0.64, and 0.87 for holes, against 0.92. Without silica, both were about twice as far off as predicting no change. Against internal photoemission, the conduction edges of insulators other than silica lay 0.5 eV too low on silicon, on average, and 0.5 eV too high on germanium. Barriers for holes were 0.7 eV too high on average, and Al₂O₃'s and HfO₂'s on silicon 0.9 to 2.3 eV too high. Nine of the alloy channels weren't compared, SiGe among them. The channel's gap, which the barrier for electrons subtracts, is unchecked, as are the density, the permittivity and the bonds.", "properties": {}}, "caveats": ["By our own rule, a cell is partly crystallised if its cations' strongest Bragg peak is over half a perfect crystal's. Glassy ones have 0.15 to 0.4 of it, and some lie between.", "The hybrid's gaps of these glasses can miss those of real films by about 2 eV either way. Silica's is 9.9 eV against a measured 8.9 (Afanas'ev and Stesmans, 2000)."], "quench_ps": 13.8, "partly_crystallised": false, "density_g_cm3": 2.528, "optical_permittivity_zz": 2.214, "gap_ev": {"r2scan": 4.653, "hse06": 5.849, "dielectric_dependent_pbe0": 8.759, "dielectric_dependent_pbe0_with_vibrations": 8.582}, "cations": {"Ga": {"anions_around": 3.875, "median_bond_angstrom": 1.797}, "Si": {"anions_around": 4.0, "median_bond_angstrom": 1.624}}, "largest_force_left_ev_angstrom": 0.048, "structure_from_learned_potential": {"lattice_angstrom": [[12.006, 0.0, 0.0], [0.0, 12.006, 0.0], [0.0, 0.0, 12.006]], "sites_fractional": [["O", 0.7604, 0.9275, 0.7715], ["Ga", 0.5544, 0.7328, 0.8353], ["O", 0.7688, 0.8631, 0.9753], ["O", 0.3603, 0.5656, 0.4197], ["Si", 0.2146, 0.4241, 0.5961], ["O", 0.8619, 0.1211, 0.7401], ["Si", 0.8322, 0.9158, 0.3173], ["O", 0.0002, 0.3344, 0.0725], ["Si", 0.601, 0.3213, 0.7462], ["O", 0.5257, 0.6161, 0.5937], ["O", 0.3873, 0.0063, 0.804], ["Si", 0.4208, 0.3252, 0.9323], ["O", 0.2801, 0.6496, 0.0201], ["Si", 0.4117, 0.1195, 0.0914], ["O", 0.4902, 0.9229, 0.2918], ["O", 0.4429, 0.0073, 0.0252], ["Si", 0.0821, 0.8708, 0.6812], ["Si", 0.4781, 0.2234, 0.2993], ["O", 0.5707, 0.2188, 0.3974], ["Si", 0.0925, 0.7031, 0.3168], ["O", 0.1958, 0.9403, 0.6992], ["O", 0.5715, 0.8924, 0.8834], ["O", 0.1662, 0.6799, 0.4259], ["O", 0.1628, 0.3805, 0.4791], ["O", 0.6132, 0.8761, 0.1167], ["Si", 0.6542, 0.6271, 0.2128], ["O", 0.0352, 0.8631, 0.5523], ["O", 0.16, 0.2268, 0.3133], ["Si", 0.8993, 0.8551, 0.5365], ["O", 0.5878, 0.7305, 0.2757], ["O", 0.5915, 0.2606, 0.6226], ["Si", 0.8793, 0.5475, 0.3035], ["O", 0.7389, 0.5345, 0.6008], ["O", 0.8342, 0.7658, 0.6128], ["O", 0.4729, 0.4059, 0.0299], ["O", 0.4979, 0.6638, 0.9572], ["O", 0.8811, 0.4761, 0.4183], ["Si", 0.5237, 0.8286, 0.2038], ["Si", 0.0624, 0.9705, 0.2657], ["O", 0.1357, 0.3619, 0.6986], ["O", 0.6622, 0.6549, 0.7683], ["Si", 0.4725, 0.7493, 0.5977], ["Si", 0.028, 0.434, 0.1528], ["O", 0.5664, 0.4211, 0.4723], ["Ga", 0.1725, 0.0035, 0.0491], ["Ga", 0.4423, 0.4881, 0.5201], ["Si", 0.0953, 0.3258, 0.3764], ["O", 0.8885, 0.192, 0.9658], ["O", 0.9082, 0.4893, 0.1855], ["O", 0.4661, 0.7819, 0.7247], ["O", 0.576, 0.4534, 0.7222], ["Ga", 0.21, 0.271, 0.8218], ["O", 0.3891, 0.2124, 0.0005], ["O", 0.0139, 0.5396, 0.7457], ["Si", 0.7022, 0.9473, 0.89], ["Ga", 0.5903, 0.9004, 0.4038], ["O", 0.7154, 0.6855, 0.1056], ["O", 0.1216, 0.5084, 0.0876], ["O", 0.868, 0.8227, 0.4088], ["O", 0.7185, 0.3021, 0.8033], ["Ga", 0.7847, 0.1788, 0.8584], ["Si", 0.2317, 0.5753, 0.1212], ["O", 0.0821, 0.4152, 0.2761], ["Si", 0.6313, 0.565, 0.6749], ["Si", 0.252, 0.0296, 0.7859], ["O", 0.3385, 0.7776, 0.3439], ["O", 0.3455, 0.4027, 0.6017], ["O", 0.5048, 0.2871, 0.8348], ["O", 0.0864, 0.8349, 0.2844], ["O", 0.1792, 0.0179, 0.3233], ["O", 0.4201, 0.7687, 0.1365], ["O", 0.9408, 0.9987, 0.3179], ["O", 0.6882, 0.0747, 0.9201], ["Si", 0.4594, 0.4481, 0.1576], ["Si", 0.8646, 0.993, 0.7117], ["O", 0.5635, 0.5322, 0.1839], ["O", 0.9975, 0.6194, 0.5511], ["O", 0.7518, 0.59, 0.2972], ["O", 0.2441, 0.1533, 0.7367], ["O", 0.056, 0.0177, 0.1408], ["Si", 0.4413, 0.9417, 0.9065], ["O", 0.2856, 0.106, 0.1545], ["Si", 0.9917, 0.2724, 0.9518], ["Ga", 0.2723, 0.8141, 0.2194], ["O", 0.9653, 0.3545, 0.8426], ["Si", 0.2478, 0.1299, 0.2881], ["O", 0.183, 0.6667, 0.2143], ["Si", 0.0023, 0.406, 0.7267], ["O", 0.1946, 0.0134, 0.9059], ["O", 0.9742, 0.6447, 0.3123], ["O", 0.1043, 0.7401, 0.7142], ["O", 0.235, 0.8771, 0.0972], ["Si", 0.0802, 0.6212, 0.657], ["O", 0.3627, 0.1672, 0.3486], ["O", 0.9751, 0.2848, 0.4243], ["Si", 0.3903, 0.7253, 0.0063], ["O", 0.8209, 0.8592, 0.1943], ["O", 0.7585, 0.3045, 0.4843], ["O", 0.1138, 0.2255, 0.9274], ["O", 0.4598, 0.3491, 0.2508], ["Si", 0.7353, 0.8205, 0.0973], ["O", 0.3075, 0.3714, 0.8785], ["O", 0.5537, 0.8289, 0.5255], ["Ga", 0.8542, 0.6225, 0.5865], ["O", 0.3694, 0.83, 0.9263], ["O", 0.1929, 0.5552, 0.6211], ["Si", 0.622, 0.3016, 0.4965], ["O", 0.9806, 0.929, 0.7498], ["O", 0.5018, 0.1495, 0.1868], ["O", 0.8514, 0.9747, 0.5769], ["Si", 0.3029, 0.6855, 0.4352], ["O", 0.347, 0.7385, 0.5513], ["O", 0.9274, 0.3808, 0.6165], ["Si", 0.881, 0.3586, 0.4895], ["O", 0.3364, 0.5068, 0.1704], ["O", 0.7148, 0.9671, 0.3578]]}, "structure_after_r2scan": {"lattice_angstrom": [[11.825, -0.181, -0.087], [-0.181, 12.48, -0.091], [-0.087, -0.091, 11.9]], "sites_fractional": [["O", 0.763, 0.921, 0.776], ["Ga", 0.5589, 0.7342, 0.8443], ["O", 0.7716, 0.8699, 0.9824], ["O", 0.3622, 0.5729, 0.4148], ["Si", 0.2163, 0.4234, 0.5915], ["O", 0.8782, 0.1037, 0.7535], ["Si", 0.8351, 0.911, 0.3266], ["O", 0.0136, 0.3392, 0.065], ["Si", 0.6006, 0.321, 0.7414], ["O", 0.5244, 0.611, 0.6064], ["O", 0.3927, 0.0044, 0.8059], ["Si", 0.4166, 0.3213, 0.9255], ["O", 0.2723, 0.659, 0.0157], ["Si", 0.4065, 0.1247, 0.0853], ["O", 0.4959, 0.915, 0.3014], ["O", 0.4441, 0.0147, 0.0264], ["Si", 0.0887, 0.8579, 0.688], ["Si", 0.4701, 0.2392, 0.2907], ["O", 0.5656, 0.2374, 0.3878], ["Si", 0.0928, 0.7055, 0.3158], ["O", 0.2026, 0.9305, 0.7054], ["O", 0.5726, 0.8925, 0.89], ["O", 0.1643, 0.6777, 0.4265], ["O", 0.1663, 0.3764, 0.4723], ["O", 0.6114, 0.8718, 0.1214], ["Si", 0.652, 0.6296, 0.2065], ["O", 0.0403, 0.8511, 0.5582], ["O", 0.1448, 0.2234, 0.3046], ["Si", 0.9024, 0.8468, 0.5423], ["O", 0.5879, 0.726, 0.2754], ["O", 0.5788, 0.2743, 0.6124], ["Si", 0.878, 0.5478, 0.2985], ["O", 0.7384, 0.536, 0.6106], ["O", 0.8325, 0.7604, 0.6151], ["O", 0.4645, 0.4063, 0.0223], ["O", 0.4943, 0.6741, 0.9651], ["O", 0.8791, 0.4842, 0.4166], ["Si", 0.5246, 0.824, 0.2114], ["Si", 0.0643, 0.9647, 0.2687], ["O", 0.1372, 0.3596, 0.6919], ["O", 0.6633, 0.6515, 0.7829], ["Si", 0.4753, 0.7397, 0.6062], ["Si", 0.0296, 0.4366, 0.149], ["O", 0.5665, 0.4328, 0.466], ["Ga", 0.1722, 0.9981, 0.0525], ["Ga", 0.4422, 0.4956, 0.5143], ["Si", 0.0935, 0.3269, 0.3671], ["O", 0.8775, 0.2082, 0.9677], ["O", 0.9069, 0.4808, 0.1858], ["O", 0.4694, 0.7773, 0.7327], ["O", 0.5848, 0.451, 0.7344], ["Ga", 0.2044, 0.2591, 0.8099], ["O", 0.3846, 0.2116, 0.9924], ["O", 0.0244, 0.5351, 0.7494], ["Si", 0.7051, 0.9468, 0.894], ["Ga", 0.5935, 0.8931, 0.4169], ["O", 0.7143, 0.6914, 0.1022], ["O", 0.1122, 0.5223, 0.0858], ["O", 0.8709, 0.8172, 0.412], ["O", 0.7206, 0.285, 0.7852], ["Ga", 0.7842, 0.172, 0.8519], ["Si", 0.2277, 0.5856, 0.1174], ["O", 0.0919, 0.4156, 0.2692], ["Si", 0.6321, 0.5628, 0.6881], ["Si", 0.2557, 0.0256, 0.7883], ["O", 0.3386, 0.7808, 0.3542], ["O", 0.3494, 0.409, 0.5974], ["O", 0.5064, 0.2861, 0.8325], ["O", 0.0922, 0.8349, 0.2907], ["O", 0.1807, 0.0234, 0.3225], ["O", 0.4144, 0.7705, 0.1431], ["O", 0.9463, 0.9917, 0.3285], ["O", 0.69, 0.0702, 0.9176], ["Si", 0.4523, 0.4539, 0.1487], ["Si", 0.8742, 0.9804, 0.7207], ["O", 0.5601, 0.536, 0.1738], ["O", 0.9974, 0.618, 0.5558], ["O", 0.7508, 0.5893, 0.2884], ["O", 0.244, 0.1415, 0.7334], ["O", 0.0507, 0.0019, 0.1408], ["Si", 0.4436, 0.943, 0.9109], ["O", 0.2779, 0.1099, 0.1479], ["Si", 0.9892, 0.2765, 0.9456], ["Ga", 0.2731, 0.8186, 0.2281], ["O", 0.965, 0.3556, 0.8369], ["Si", 0.2393, 0.1362, 0.2824], ["O", 0.1852, 0.6741, 0.2137], ["Si", 0.0065, 0.4075, 0.7237], ["O", 0.199, 0.0161, 0.9101], ["O", 0.9732, 0.6453, 0.3037], ["O", 0.1134, 0.7322, 0.7179], ["O", 0.2424, 0.8855, 0.1071], ["Si", 0.0859, 0.6161, 0.6596], ["O", 0.3541, 0.1836, 0.3416], ["O", 0.9674, 0.2972, 0.412], ["Si", 0.3853, 0.7338, 0.0089], ["O", 0.8217, 0.8582, 0.2014], ["O", 0.7541, 0.3169, 0.4807], ["O", 0.1037, 0.2192, 0.9137], ["O", 0.4492, 0.3586, 0.2415], ["Si", 0.7351, 0.822, 0.1011], ["O", 0.303, 0.3603, 0.8664], ["O", 0.5593, 0.813, 0.5315], ["Ga", 0.8528, 0.6231, 0.5873], ["O", 0.3674, 0.8361, 0.9316], ["O", 0.1935, 0.5496, 0.6155], ["Si", 0.6162, 0.3168, 0.4895], ["O", 0.9867, 0.9124, 0.7582], ["O", 0.4962, 0.1627, 0.1823], ["O", 0.8603, 0.9628, 0.5844], ["Si", 0.3031, 0.6854, 0.4376], ["O", 0.3468, 0.7288, 0.56], ["O", 0.9294, 0.3878, 0.6107], ["Si", 0.8795, 0.369, 0.4828], ["O", 0.3321, 0.5155, 0.1598], ["O", 0.7199, 0.9595, 0.3723]]}, "run_times": ["r²SCAN and HSE06 on the channel's crystal in our DFT code (8 atoms): 15 s on 16 vCPUs (AMD EPYC).", "melt, quench and vibrations of the glass with PET-MAD, 6 runs (116 atoms): 928 to 2,333 s each on 4 vCPUs (AMD EPYC, Intel Xeon).", "r²SCAN relaxation of the glass in our DFT code, 6 runs (116 atoms): 116 to 770 s each on 16 vCPUs (AMD EPYC, Intel Xeon).", "levels of the glass in our DFT code, once with HSE06 and twice with dielectric-dependent PBE0, 6 runs (116 atoms): 387 to 1,150 s each on 16 vCPUs (AMD EPYC, Intel Xeon).", "melt and quench of the insulator on the channel with PET-MAD, 10 runs (245 atoms): 624 to 1,297 s each on 16 vCPUs (AMD EPYC, Intel Xeon).", "r²SCAN relaxation of the stack in our DFT code, 10 runs (245 atoms): 139 to 278 s each on 16 vCPUs (AMD EPYC)."]}